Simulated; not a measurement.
{"material": "amorphous Sb₄₉Te₅₁", "family": "selector and phase-change alloys", "design": {"base": "Sb", "second": "Te", "second_percent": 51, "third": null, "third_percent": 0, "fourth": null, "fourth_percent": 0}, "nominal_atomic_percent": {"Sb": 49.0, "Te": 51.0}, "method": "One cell of this glass, which learned potentials quenched from the melt and DFT then relaxed. One cell's values scatter about the glass's. The melts were cooled under a load, which was chosen to bring six trial glasses near their measured densities. So fast a quench leaves more disorder than a real glass has, and the composition may really crystallise or unmix. VASP then calculated the cells in r²SCAN+rVV10 at one k-point, without spin. A cell counts as relaxed if no force is over 0.15 eV/Å. A learned potential proposes how the ions follow a strain or a field, and directions in which it slides are pinned. That can leave one cell's modulus a fifth too high. The moduli are Voigt's averages, an upper bound. Neighbours are counted within 0.4 Å of the sum of their covalent radii but not across four-membered rings, and their means are over the atoms. The mean bond length averages each kind of bond's median. The formation energy is from the elements' crystals and molecules, whose runs had their own cutoff and k-meshes, with no correction. The electrons' responses are plain r²SCAN's. The spectrum is of independent electrons on a finer mesh, with the empty bands raised by HSE06's shift. Tauc's line is fitted where α is 100,000 to 400,000 per cm. The index is at 1550 nm, from that spectrum alone. The index leaves out the defects' absorption, below the Tauc gap or under 0.25 eV in r²SCAN. A nearly gapless cell's index can be a fifth from the others'.", "check_against_measurements": {"summary": "Against measurements on chalcogenide films and glasses, this method's mean error, and its root-mean-square error in a change, were: density 3% low and 4% (32 cases, and 1 with no value); Young's modulus 14% low and 20% (32 cases); index 7% high and 11% (18 cases); dielectric constant κ 4% high and 24% (8 cases, and 2 with no value); Tauc gap 22% low and 29% (27 cases). Over amorphous materials of all sorts, they were 1% high and 2% for 50 bond lengths, and 1% high and 13% for 53 coordination numbers. Between like materials the Tauc gap did no better than predicting no change. There were too few cases to judge dielectric constant κ. No formation energy or thermal conductivity was compared.", "properties": {"density": {"bar": "met", "least_change_taken_as_resolved": "10%"}, "Young's modulus": {"bar": "missed, with an error in a change of 20%, against a bar of 13% and 44% for predicting no change", "least_change_taken_as_resolved": "22%"}, "refractive index": {"bar": "missed, with an error in a change of 11%, against a bar of 3.5% and 22% for predicting no change", "least_change_taken_as_resolved": "13%"}, "mean bond length": {"bar": "missed, with an error in a change of 2.7% among films, against a bar of 2% and 22% for predicting no change", "least_change_taken_as_resolved": "4%"}, "mean coordination number": {"bar": "missed, with an error in a change of 13% (15% among films), against a bar of 10% and 69% for predicting no change", "least_change_taken_as_resolved": "17%"}}, "failed": {"Tauc gap, between like materials": "an error in a change of 29%, against a bar of 9% and 24% for predicting no change"}}, "atoms_in_the_cell": {"Sb": 48, "Te": 50}, "density_g_per_cm3": 5.998, "youngs_modulus_gpa": 27.431, "mean_coordination": 2.776, "mean_bond_length_angstrom": 2.931, "formation_energy_ev_per_atom": 0.015, "bulk_modulus_gpa": 23.043, "shear_modulus_gpa": 10.537, "failures": [], "structure_from_the_learned_potential": {"cubic_cell_side_angstrom": 14.802, "positions_angstrom": {"Sb": [[13.19, 7.312, 11.844], [10.877, 6.172, 0.53], [13.293, 13.643, 9.74], [14.646, 0.447, 5.358], [10.266, 10.369, 14.192], [3.976, 0.154, 1.649], [3.836, 12.943, 4.074], [5.095, 2.499, 11.538], [5.059, 11.845, 13.991], [8.642, 0.763, 3.515], [6.157, 14.105, 9.134], [7.954, 6.428, 7.231], [14.529, 0.066, 13.507], [14.089, 9.792, 10.631], [3.386, 6.606, 10.34], [2.285, 10.987, 2.204], [6.751, 2.774, 0.462], [8.952, 1.332, 7.655], [12.225, 0.484, 11.862], [0.207, 5.531, 0.899], [4.626, 0.377, 5.793], [2.521, 1.994, 10.163], [9.232, 11.463, 9.37], [0.747, 11.049, 12.912], [13.027, 4.026, 6.849], [13.209, 5.821, 3.218], [9.677, 11.744, 6.448], [8.991, 8.501, 9.507], [6.682, 4.144, 5.743], [4.143, 10.631, 6.011], [10.458, 8.375, 11.961], [13.346, 2.945, 10.864], [6.515, 11.933, 3.285], [3.583, 8.109, 13.884], [5.225, 7.43, 3.545], [11.578, 7.04, 8.433], [7.909, 14.137, 12.837], [8.119, 4.743, 9.636], [9.74, 9.225, 3.741], [2.998, 3.938, 3.751], [13.463, 1.51, 1.059], [14.292, 11.731, 2.906], [6.579, 5.669, 0.447], [11.283, 14.262, 3.624], [6.428, 2.67, 8.398], [6.355, 8.815, 10.595], [14.423, 8.854, 5.919], [10.512, 1.916, 14.168]], "Te": [[5.664, 5.643, 11.792], [5.455, 2.417, 3.295], [12.959, 4.159, 14.289], [7.539, 13.673, 5.805], [11.088, 6.022, 5.839], [1.011, 13.247, 10.928], [1.116, 2.872, 1.501], [3.604, 10.236, 11.902], [12.8, 8.185, 14.605], [12.237, 9.674, 7.621], [4.17, 5.785, 5.703], [12.731, 2.246, 4.356], [9.379, 2.86, 5.266], [5.025, 14.294, 11.696], [11.856, 11.434, 11.325], [0.532, 14.435, 2.714], [14.353, 1.573, 8.587], [10.619, 3.318, 8.967], [7.873, 11.118, 12.727], [3.89, 5.847, 1.39], [2.502, 13.066, 14.727], [1.407, 8.28, 8.343], [10.212, 14.017, 0.006], [5.463, 7.628, 8.115], [14.131, 5.865, 8.946], [2.234, 2.071, 5.866], [0.053, 11.656, 5.743], [5.321, 9.973, 1.321], [1.273, 8.972, 0.482], [2.678, 4.415, 8.712], [3.448, 14.017, 8.075], [7.11, 9.571, 5.033], [8.11, 2.431, 12.616], [11.492, 13.908, 6.444], [1.0, 2.858, 12.364], [4.047, 2.424, 14.204], [2.547, 8.944, 4.395], [13.475, 12.327, 14.522], [9.175, 14.369, 10.246], [1.619, 6.425, 12.612], [9.449, 5.882, 12.894], [2.504, 10.846, 8.33], [9.676, 3.071, 1.808], [6.548, 14.057, 0.961], [8.896, 8.455, 1.102], [6.374, 11.232, 8.828], [7.656, 5.842, 3.147], [0.332, 5.428, 5.215], [13.088, 8.689, 3.178], [9.928, 11.782, 2.548]]}}, "structure_relaxed_by_dft": {"cubic_cell_side_angstrom": 15.014, "positions_angstrom": {"Sb": [[13.58, 7.358, 11.959], [11.106, 6.167, 0.379], [13.498, 13.742, 9.904], [14.945, 0.348, 5.349], [10.486, 10.443, 14.264], [3.969, 0.293, 1.633], [3.757, 13.347, 3.814], [5.27, 2.42, 11.798], [5.176, 12.112, 14.32], [8.878, 0.704, 3.467], [6.26, 14.356, 9.33], [8.045, 6.407, 7.594], [14.857, 0.141, 13.663], [14.416, 9.932, 10.865], [3.519, 6.561, 10.289], [2.295, 11.199, 2.089], [6.781, 2.908, 0.698], [9.048, 1.287, 7.56], [12.44, 0.346, 12.07], [0.122, 5.803, 0.672], [4.457, 0.325, 5.823], [2.775, 1.966, 10.302], [9.409, 11.785, 9.562], [0.894, 11.317, 13.034], [13.148, 3.74, 7.019], [13.448, 5.946, 3.196], [9.575, 11.954, 6.579], [9.187, 8.702, 9.638], [6.75, 4.411, 5.668], [3.073, 11.344, 6.211], [10.777, 8.446, 12.039], [13.507, 2.776, 10.873], [6.39, 12.045, 3.473], [3.558, 8.158, 14.024], [5.066, 8.07, 3.822], [11.676, 6.922, 8.434], [8.042, 14.368, 13.115], [7.936, 4.468, 9.768], [10.43, 9.2, 3.697], [2.903, 4.309, 3.807], [13.745, 1.778, 0.912], [14.527, 12.197, 2.562], [6.536, 5.85, 0.915], [11.51, 14.321, 3.731], [6.416, 2.536, 8.178], [6.667, 9.056, 10.908], [14.632, 9.045, 6.239], [10.712, 1.843, 14.494]], "Te": [[5.838, 5.398, 11.618], [5.519, 2.557, 3.338], [13.206, 4.258, 14.218], [7.625, 13.99, 5.929], [11.48, 5.907, 5.804], [1.063, 13.473, 11.02], [1.173, 3.195, 1.394], [3.659, 10.339, 12.157], [13.075, 8.185, 14.715], [12.267, 9.618, 7.773], [4.23, 6.049, 5.839], [12.885, 2.121, 4.546], [9.395, 2.89, 5.221], [5.078, 14.331, 11.885], [12.165, 11.564, 11.573], [0.579, 14.87, 2.601], [14.674, 1.413, 8.679], [10.952, 3.256, 8.901], [8.041, 11.239, 13.026], [3.784, 6.143, 1.569], [2.631, 13.414, 14.825], [1.267, 8.146, 8.603], [10.204, 14.188, 0.174], [5.691, 7.857, 8.374], [14.231, 5.872, 9.061], [2.141, 2.097, 5.844], [0.208, 11.806, 6.443], [5.528, 10.113, 1.406], [1.233, 9.158, 0.287], [2.744, 4.337, 8.752], [3.509, 13.921, 8.048], [6.263, 10.081, 5.569], [8.399, 2.374, 12.91], [11.648, 13.834, 6.531], [1.053, 2.74, 12.41], [4.196, 2.783, 14.355], [2.309, 9.186, 4.296], [13.658, 12.466, 14.865], [9.16, 14.641, 10.346], [1.758, 6.316, 12.726], [9.559, 6.073, 13.041], [3.18, 10.237, 8.806], [9.891, 3.062, 1.912], [6.534, 14.344, 0.896], [9.253, 8.532, 1.16], [6.58, 11.403, 9.116], [7.707, 6.292, 3.454], [0.493, 5.676, 5.04], [13.236, 8.883, 3.211], [10.034, 11.864, 2.834]]}}, "run_times": ["melt and quench on a learned NEP in LAMMPS, and an anneal on PET-MAD-S 1.6, 6 runs (98 to 102 atoms): 730 to 1,007 s each on 4 vCPUs (Intel Xeon).", "r²SCAN+rVV10 relaxation in VASP, 6 runs (98 to 102 atoms): 833 to 2,689 s each on 16 vCPUs (AMD EPYC).", "r²SCAN response to a field in VASP, 2 runs (98 to 102 atoms): 4,361 to 5,492 s each on 16 vCPUs (AMD EPYC, Intel Xeon).", "r²SCAN+rVV10 force constants in VASP, 2 runs (98 to 102 atoms): 529 to 730 s each on 16 vCPUs (Intel Xeon).", "r²SCAN+rVV10 elastic constants in VASP, 6 runs (98 to 102 atoms): 1,112 to 2,237 s each on 16 vCPUs (AMD EPYC, Intel Xeon).", "HSE06 levels in VASP, 4 runs (98 to 102 atoms): 227 to 250 s each on 16 vCPUs (AMD EPYC, Intel Xeon).", "r²SCAN optical spectrum in VASP, 4 runs (98 to 102 atoms): 512 to 1,030 s each on 16 vCPUs (AMD EPYC, Intel Xeon).", "r²SCAN response to a field in VASP, with no result, 2 runs: 115 to 117 s each on 16 vCPUs (AMD EPYC)."]}